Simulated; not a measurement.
{"series": "the reactions of one O vacancy (at O227, a vacancy of O) in a stack of amorphous HfO₂ on amorphous In₃GaZn₂O₈, by the reagent", "what_changes": "the reagent", "about": "These values are gathered from the members' own records, and the series may have further members that aren't given here. A pair of members is compared in the methods that have both. The methods disagree on it if two put it in opposite orders, each by more than any stated margin, and it's otherwise too close to tell if one is within that margin. Signs are counted likewise. A percentage is null where the mean size is within the margin. Agreement between methods doesn't show that they're right.", "quantities": [{"quantity": "the barrier from the start, in eV", "methods_and_checks": [{"for": ["H that leaves", "a proton that strips its H"], "about": "Plane-wave PAW DFT, with waves that fade out about a cutoff of 510 eV and end at 561, the one k-point (¼, ¼, ¼) and 0.01 eV of Gaussian smearing. A learned potential proposed each route, and r²SCAN and HSE06 each relaxed its ends and its elastic band, unless a member's note says otherwise. The other hybrids are single points on HSE06's path, and the other functionals on r²SCAN's. Each member has its own lowest route, so the partner atoms can differ, as well as what the series changes. A route has a start and an end. Each is this route's own local minimum, with the reactants or the products side by side, and their lowest form can lie well under it. Against 10 measured activation energies of H₂'s reaction with dangling bonds and of the H's loss, with zero-point terms, HSE06 was 0.35 eV off on average (16% of their size). That missed our marks, but beat predicting no change between like cases. The others' mean misses were: HISS 0.36 eV (17%), r²SCAN 0.39 eV (18%). At the Si and Ge of a channel, its barriers counted from H₂ in the gas were on average 0.33 eV too low (21%), and its energies to free an H atom 0.48 eV too high (18%). Some of the measured barriers count from H₂ dissolved in the oxide, which could move that first error by 0.1 eV (6%) either way. Those are all in Si, SiGe, SiC or SiO₂, and no other material's, passivant's or step's energy was checked."}, {"for": ["H₂"], "about": "Plane-wave PAW DFT, with waves that fade out about a cutoff of 510 eV and end at 561, the one k-point (¼, ¼, ¼) and 0.01 eV of Gaussian smearing. A learned potential proposed each route, and r²SCAN and HSE06 each relaxed its ends and its elastic band, unless a member's note says otherwise. The other hybrids are single points on HSE06's path, and the other functionals on r²SCAN's. Each member has its own lowest route, so the partner atoms can differ, as well as what the series changes. A route has a start and an end. Each is this route's own local minimum, with the reactants or the products side by side, and their lowest form can lie well under it. A site alone was relaxed once from the clean stack's structure, with no search for lower forms. Against 10 measured activation energies of H₂'s reaction with dangling bonds and of the H's loss, with zero-point terms, HSE06 was 0.35 eV off on average (16% of their size). That missed our marks, but beat predicting no change between like cases. The others' mean misses were: HISS 0.36 eV (17%), r²SCAN 0.39 eV (18%). At the Si and Ge of a channel, its barriers counted from H₂ in the gas were on average 0.33 eV too low (21%), and its energies to free an H atom 0.48 eV too high (18%). Some of the measured barriers count from H₂ dissolved in the oxide, which could move that first error by 0.1 eV (6%) either way. Those are all in Si, SiGe, SiC or SiO₂, and no other material's, passivant's or step's energy was checked."}], "members": [{"member": "H that leaves", "note": "The step is H in the O vacancy → the vacancy + H on a nearby anion, in a cell of charge +1. In r²SCAN another route's end, with the products placed otherwise, lies 0.38 eV under this one's, so the barrier from there is that much higher. The two paths differ in whether In26–H261 changes, so some of the functionals' spread may come from that.", "HSE06": 1.19, "HISS": 1.4, "r²SCAN": 1.18}, {"member": "H₂", "note": "The step is the O vacancy + H₂ → 2 H on its cations. In r²SCAN another route's start, with the reactants placed otherwise, lies 0.18 eV under this one's, so the barrier from there is that much higher. The two paths differ in whether Zn42–O112 changes, so some of the functionals' spread may come from that.", "HSE06": 1.18, "HISS": 1.17, "r²SCAN": 1.11, "r²SCAN+rVV10": 1.11, "RPBE": 1.23}, {"member": "a proton that strips its H", "note": "The step is H in the O vacancy + H on a nearby anion → the vacancy + H₂, in a cell of charge +2. In r²SCAN the program warned that an end may lie above its minimum, which would make the barrier from it too low. In r²SCAN the path passes a well of at least 0.23 eV, so it is more than one step, and only one of its tops was climbed. The two paths differ in whether Hf170–O229 and In34–O95 change, so some of the functionals' spread may come from that.", "HSE06": 0.81, "HISS": 0.91, "r²SCAN": 0.74}], "agreement": {"margin": 0.05, "all methods": {"on_each_member's_sign": {"agree": 3, "disagree": 0}, "on_each_pair's_order": {"agree": 2, "disagree": 0, "too_close_to_tell": 1}}, "HISS against HSE06": {"on_each_member's_sign": {"agree": 3, "disagree": 0}, "on_each_pair's_order": {"agree": 2, "disagree": 0, "too_close_to_tell": 1}, "mean_difference": 0.1, "mean_absolute_difference_as_percent_of_the_mean_size": 10.1, "mean_absolute_difference_in_changes_between_members_as_percent_of_their_mean_size": 57.9}, "r²SCAN against HSE06": {"on_each_member's_sign": {"agree": 3, "disagree": 0}, "on_each_pair's_order": {"agree": 2, "disagree": 0, "too_close_to_tell": 1}, "mean_difference": -0.05, "mean_absolute_difference_as_percent_of_the_mean_size": 4.7, "mean_absolute_difference_in_changes_between_members_as_percent_of_their_mean_size": 15.8}}}, {"quantity": "the reverse barrier, in eV", "methods_and_checks": [{"for": ["H that leaves", "a proton that strips its H"], "about": "Plane-wave PAW DFT, with waves that fade out about a cutoff of 510 eV and end at 561, the one k-point (¼, ¼, ¼) and 0.01 eV of Gaussian smearing. A learned potential proposed each route, and r²SCAN and HSE06 each relaxed its ends and its elastic band, unless a member's note says otherwise. The other hybrids are single points on HSE06's path, and the other functionals on r²SCAN's. Each member has its own lowest route, so the partner atoms can differ, as well as what the series changes. A route has a start and an end. Each is this route's own local minimum, with the reactants or the products side by side, and their lowest form can lie well under it. Against 10 measured activation energies of H₂'s reaction with dangling bonds and of the H's loss, with zero-point terms, HSE06 was 0.35 eV off on average (16% of their size). That missed our marks, but beat predicting no change between like cases. The others' mean misses were: HISS 0.36 eV (17%), r²SCAN 0.39 eV (18%). At the Si and Ge of a channel, its barriers counted from H₂ in the gas were on average 0.33 eV too low (21%), and its energies to free an H atom 0.48 eV too high (18%). Some of the measured barriers count from H₂ dissolved in the oxide, which could move that first error by 0.1 eV (6%) either way. Those are all in Si, SiGe, SiC or SiO₂, and no other material's, passivant's or step's energy was checked."}, {"for": ["H₂"], "about": "Plane-wave PAW DFT, with waves that fade out about a cutoff of 510 eV and end at 561, the one k-point (¼, ¼, ¼) and 0.01 eV of Gaussian smearing. A learned potential proposed each route, and r²SCAN and HSE06 each relaxed its ends and its elastic band, unless a member's note says otherwise. The other hybrids are single points on HSE06's path, and the other functionals on r²SCAN's. Each member has its own lowest route, so the partner atoms can differ, as well as what the series changes. A route has a start and an end. Each is this route's own local minimum, with the reactants or the products side by side, and their lowest form can lie well under it. A site alone was relaxed once from the clean stack's structure, with no search for lower forms. Against 10 measured activation energies of H₂'s reaction with dangling bonds and of the H's loss, with zero-point terms, HSE06 was 0.35 eV off on average (16% of their size). That missed our marks, but beat predicting no change between like cases. The others' mean misses were: HISS 0.36 eV (17%), r²SCAN 0.39 eV (18%). At the Si and Ge of a channel, its barriers counted from H₂ in the gas were on average 0.33 eV too low (21%), and its energies to free an H atom 0.48 eV too high (18%). Some of the measured barriers count from H₂ dissolved in the oxide, which could move that first error by 0.1 eV (6%) either way. Those are all in Si, SiGe, SiC or SiO₂, and no other material's, passivant's or step's energy was checked."}], "members": [{"member": "H that leaves", "note": "The step is H in the O vacancy → the vacancy + H on a nearby anion, in a cell of charge +1. In r²SCAN another route's end, with the products placed otherwise, lies 0.38 eV under this one's, so the barrier from there is that much higher. The two paths differ in whether In26–H261 changes, so some of the functionals' spread may come from that.", "HSE06": 0.88, "HISS": 0.9, "r²SCAN": 0.76}, {"member": "H₂", "note": "The step is the O vacancy + H₂ → 2 H on its cations. In r²SCAN another route's start, with the reactants placed otherwise, lies 0.18 eV under this one's, so the barrier from there is that much higher. The two paths differ in whether Zn42–O112 changes, so some of the functionals' spread may come from that.", "HSE06": 1.24, "HISS": 1.43, "r²SCAN": 1.16, "r²SCAN+rVV10": 1.14, "RPBE": 1.0}, {"member": "a proton that strips its H", "note": "The step is H in the O vacancy + H on a nearby anion → the vacancy + H₂, in a cell of charge +2. In r²SCAN the program warned that an end may lie above its minimum, which would make the barrier from it too low. In r²SCAN the path passes a well of at least 0.23 eV, so it is more than one step, and only one of its tops was climbed. The two paths differ in whether Hf170–O229 and In34–O95 change, so some of the functionals' spread may come from that.", "HSE06": 0.5, "HISS": 0.58, "r²SCAN": 0.51}], "agreement": {"margin": 0.05, "all methods": {"on_each_member's_sign": {"agree": 3, "disagree": 0}, "on_each_pair's_order": {"agree": 3, "disagree": 0}}, "HISS against HSE06": {"on_each_member's_sign": {"agree": 3, "disagree": 0}, "on_each_pair's_order": {"agree": 3, "disagree": 0}, "mean_difference": 0.0967, "mean_absolute_difference_as_percent_of_the_mean_size": 11.1, "mean_absolute_difference_in_changes_between_members_as_percent_of_their_mean_size": 23.0}, "r²SCAN against HSE06": {"on_each_member's_sign": {"agree": 3, "disagree": 0}, "on_each_pair's_order": {"agree": 3, "disagree": 0}, "mean_difference": -0.0633, "mean_absolute_difference_as_percent_of_the_mean_size": 8.0, "mean_absolute_difference_in_changes_between_members_as_percent_of_their_mean_size": 17.6}}}, {"quantity": "the reaction energy, in eV", "methods_and_checks": [{"for": ["H that leaves", "a proton that strips its H"], "about": "Plane-wave PAW DFT, with waves that fade out about a cutoff of 510 eV and end at 561, the one k-point (¼, ¼, ¼) and 0.01 eV of Gaussian smearing. A learned potential proposed each route, and r²SCAN and HSE06 each relaxed its ends and its elastic band, unless a member's note says otherwise. The other hybrids are single points on HSE06's path, and the other functionals on r²SCAN's. Each member has its own lowest route, so the partner atoms can differ, as well as what the series changes. A route has a start and an end. Each is this route's own local minimum, with the reactants or the products side by side, and their lowest form can lie well under it. Against 10 measured activation energies of H₂'s reaction with dangling bonds and of the H's loss, with zero-point terms, HSE06 was 0.35 eV off on average (16% of their size). That missed our marks, but beat predicting no change between like cases. The others' mean misses were: HISS 0.36 eV (17%), r²SCAN 0.39 eV (18%). At the Si and Ge of a channel, its barriers counted from H₂ in the gas were on average 0.33 eV too low (21%), and its energies to free an H atom 0.48 eV too high (18%). Some of the measured barriers count from H₂ dissolved in the oxide, which could move that first error by 0.1 eV (6%) either way. Those are all in Si, SiGe, SiC or SiO₂, and no other material's, passivant's or step's energy was checked."}, {"for": ["H₂"], "about": "Plane-wave PAW DFT, with waves that fade out about a cutoff of 510 eV and end at 561, the one k-point (¼, ¼, ¼) and 0.01 eV of Gaussian smearing. A learned potential proposed each route, and r²SCAN and HSE06 each relaxed its ends and its elastic band, unless a member's note says otherwise. The other hybrids are single points on HSE06's path, and the other functionals on r²SCAN's. Each member has its own lowest route, so the partner atoms can differ, as well as what the series changes. A route has a start and an end. Each is this route's own local minimum, with the reactants or the products side by side, and their lowest form can lie well under it. A site alone was relaxed once from the clean stack's structure, with no search for lower forms. Against 10 measured activation energies of H₂'s reaction with dangling bonds and of the H's loss, with zero-point terms, HSE06 was 0.35 eV off on average (16% of their size). That missed our marks, but beat predicting no change between like cases. The others' mean misses were: HISS 0.36 eV (17%), r²SCAN 0.39 eV (18%). At the Si and Ge of a channel, its barriers counted from H₂ in the gas were on average 0.33 eV too low (21%), and its energies to free an H atom 0.48 eV too high (18%). Some of the measured barriers count from H₂ dissolved in the oxide, which could move that first error by 0.1 eV (6%) either way. Those are all in Si, SiGe, SiC or SiO₂, and no other material's, passivant's or step's energy was checked."}], "members": [{"member": "H that leaves", "note": "The step is H in the O vacancy → the vacancy + H on a nearby anion, in a cell of charge +1. In r²SCAN another route's end, with the products placed otherwise, lies 0.38 eV under this one's, so the barrier from there is that much higher. The two paths differ in whether In26–H261 changes, so some of the functionals' spread may come from that.", "HSE06": 0.32, "HISS": 0.5, "r²SCAN": 0.42}, {"member": "H₂", "note": "The step is the O vacancy + H₂ → 2 H on its cations. In r²SCAN another route's start, with the reactants placed otherwise, lies 0.18 eV under this one's, so the barrier from there is that much higher. The two paths differ in whether Zn42–O112 changes, so some of the functionals' spread may come from that.", "HSE06": -0.06, "HISS": -0.26, "r²SCAN": -0.04, "r²SCAN+rVV10": -0.03, "RPBE": 0.23}, {"member": "a proton that strips its H", "note": "The step is H in the O vacancy + H on a nearby anion → the vacancy + H₂, in a cell of charge +2. In r²SCAN the program warned that an end may lie above its minimum, which would make the barrier from it too low. In r²SCAN the path passes a well of at least 0.23 eV, so it is more than one step, and only one of its tops was climbed. The two paths differ in whether Hf170–O229 and In34–O95 change, so some of the functionals' spread may come from that.", "HSE06": 0.32, "HISS": 0.33, "r²SCAN": 0.23}], "agreement": {"margin": 0.05, "all methods": {"on_each_member's_sign": {"agree": 2, "disagree": 1}, "on_each_pair's_order": {"agree": 2, "disagree": 0, "too_close_to_tell": 1}}, "HISS against HSE06": {"on_each_member's_sign": {"agree": 3, "disagree": 0}, "on_each_pair's_order": {"agree": 2, "disagree": 0, "too_close_to_tell": 1}, "mean_difference": -0.00333, "mean_absolute_difference_as_percent_of_the_mean_size": 55.7, "mean_absolute_difference_in_changes_between_members_as_percent_of_their_mean_size": 100.0}, "r²SCAN against HSE06": {"on_each_member's_sign": {"agree": 2, "disagree": 0, "too_close_to_tell": 1}, "on_each_pair's_order": {"agree": 2, "disagree": 0, "too_close_to_tell": 1}, "mean_difference": 0.01, "mean_absolute_difference_as_percent_of_the_mean_size": 30.0, "mean_absolute_difference_in_changes_between_members_as_percent_of_their_mean_size": 50.0}}}]}